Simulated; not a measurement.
{"formula": "MgV2O6", "space_group": "Amm2", "property": "surface energy and band edges", "of": {"face": "(1 0 0)", "termination": "half a plane of VO, with 2 O at 1.32 Å beneath it as cut"}, "method": {"name": "r²SCAN on a slab, with HSE06 for the band edges that are marked so", "program": "dft", "known_error": "In our tests on ten faces, ionisation energies were on average 0.4 eV off in HSE06 and 0.8 in r²SCAN, and up to 1.1 and 1.7 too low (MgO), and seven faces' affinities 0.3 and 0.4 eV off on average, and up to 0.9 and 1.2; the surface energy is untested."}, "notes": ["The band edges are the crystal's own, and leave out the face's states in the gap.", "The cut leaves half of one plane on each side, and a face that ends in a whole plane can have very different values.", "The cut breaks 7.7 V–O (1.88 Å) bonds per nm², for the two new faces together.", "The slab is bare and stoichiometric. A learned potential (PET-OMat) chose its cut and starting positions, from which r²SCAN relaxed it, with its middle held. A reconstruction may have been missed.", "The remaining notes are on the crystal's structure and ground state.", "In our tests on thirteen oxides of pentavalent V, the gap in r²SCAN was from 13% narrower than the measured one to 30% wider, and more often wider."], "caution": "Some of these results are doubtful; see the notes after them.", "structure": {"cell": {"a": 5.134, "b": 5.42, "c": 9.587}, "sites": [["Mg", "2a", 0, 0, 0], ["V", "2a", 0, 0, 0.3756], ["V", "2b", 0.5, 0, 0.4986], ["O", "2a", 0, 0, 0.205], ["O", "2b", 0.5, 0, 0.6624], ["O", "8f", 0.2426, 0.2228, 0.44]], "relaxed_in": "r²SCAN", "starting_structure": "a calculated one from the Materials Project", "slab": {"atoms": 72, "thickness_A": 20.5, "surface_cell": {"a": 5.42, "b": 9.59, "gamma": 90.0}}}, "values": {"surface_energy_J_per_m2": 0.57, "ionisation_energy_eV": 8.38, "electron_affinity_eV": 6.03, "ionisation_energy_hse06_eV": 9.15, "electron_affinity_hse06_eV": 5.48, "gap_at_face_eV": 2.17, "filled_surface_states_above_valence_top_eV": 0.19, "tensile_surface_stress_averaged_over_directions_N_per_m": 0.5, "outer_atoms_move_out_from_slab_middle_A": {"O": 0.4, "V": -1.16}}, "ground_state": {"method": "r²SCAN", "program": "dft", "energy_above_hull_meV_per_atom": 81, "magnetic_order": "none"}, "notes_on_the_results": {"notes": ["Relaxing moves V atoms by up to 2.1 Å, so the values are of a face that has rearranged, and may no longer end as it was cut.", "The surface stress isn't converged with thickness: a thinner slab gives 0.9 N/m.", "The remaining notes are on the crystal's structure and ground state.", "The crystal lies 81 meV per atom above another structure of this formula, one built by analogy with a form of NiV₂O₆, in space group C2/c.", "Another structure of this formula, a measured one (COD 1522587) in space group C2/m, lies 68 meV per atom below the crystal."]}, "run_times": {"this_property": ["The learned potential PET-OMat, first guess at the structure, which DFT may not use (9 atoms): 10 s on 4 vCPUs (AMD EPYC).", "The learned potential PET-OMat, screening and relaxations of candidate slabs, 5 runs (at most 128 atoms): from 1.7 min (1 face) to 8.0 min (13 faces) on 16 vCPUs, summing to 17 min.", "r²SCAN single point, 12 runs: from 28 s (54 atoms, 12 k-points, cell with vacuum) to 7.3 min (90 atoms, 64 k-points, cell with vacuum) on 16 vCPUs (Intel Xeon), summing to 22 min.", "r²SCAN single point, 6 runs: from 12 s (9 atoms, 96 k-points) to 50 s (54 atoms, 6 k-points, cell with vacuum) on 4 vCPUs (Intel Xeon), summing to 2.0 min.", "r²SCAN relaxation in a fixed cell, 2 runs (6 k-points, cell with vacuum, 9 steps): 45 s (54 atoms) and 54 s (72 atoms) on 16 vCPUs (Intel Xeon).", "r²SCAN single point with band energies (72 atoms, 12 k-points, bands at 18 k-points, cell with vacuum): 68 s on 16 vCPUs (Intel Xeon).", "r²SCAN single point with band energies, 2 runs (9 atoms, bands at 1 k-point): 8 s (64 k-points) and 9 s (90 k-points) on 4 vCPUs (Intel Xeon).", "HSE06 single point with band energies (9 atoms, 90 k-points, bands at 4 k-points): 19 s on 16 vCPUs (Intel Xeon).", "HSE06 single point (54 atoms, 6 k-points, cell with vacuum): 2.1 min on 16 vCPUs (Intel Xeon).", "Together these used 12 vCPU-hours.", "These runs were for 5 cuts of its faces together."]}}